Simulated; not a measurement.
{"formula": "Eu2CuAuBi2", "space_group": "P3m1", "property": "magnetic ground state among collinear orders", "method": {"name": "r²SCAN+rVV10", "program": "dft", "known_error": "On compounds whose moments are Eu's in our tests, it told rightly whether a magnet has a net moment or is an antiferromagnet in 40 of 65, gave a net moment to 25 of the 51 antiferromagnets, and gave moments to all 6 that have no magnetic order. Its competing phases and elements may have used any of our builds. Put on one zero, their energies agreed within 0.13 meV per atom in nine of ten, but about one magnetic run in fifty ended in another state."}, "notes": ["The moments are spins alone, and a site's is that within a sphere whose radius is about 0.4 of its atom's shortest bond.", "A label such as Eu1 counts that element's sites, in the structure's order.", "The values with spin–orbit coupling rest on a further run, with no atom moved and the spins started along c. All the others leave it out.", "The polarisation is averaged over about 0.1 eV.", "r²SCAN can make the volume of a compound of divalent Eu 5% too small."], "caution": "Some of these results are doubtful; see the notes after them.", "structure": {"cell": {"a": 4.727, "c": 8.157}, "sites": [["Eu", "1a", 0, 0, 0], ["Eu", "1a", 0, 0, 0.4963], ["Cu", "1b", "1/3", "2/3", 0.2129], ["Au", "1c", "2/3", "1/3", 0.7003], ["Bi", "1b", "1/3", "2/3", 0.773], ["Bi", "1c", "2/3", "1/3", 0.2562]], "relaxed_in": "r²SCAN+rVV10", "starting_structure": "a calculated one from the Open Quantum Materials Database"}, "values": {"magnetic_order": "ferromagnetic", "kind_of_order_is_decided_in_this_method": true, "net_moment_μB_per_formula_unit": 13.99, "magnetisation_T": 1.03, "site_moments_μB": {"Eu1": 6.88, "Eu2": 6.85, "Bi1": -0.03, "Bi2": -0.04}, "spin_polarisation_at_fermi_level_percent": 90, "with_spin_orbit": {"sizes_of_spin_moments_μB": {"Eu": 6.83}, "net_spin_moment_μB_per_formula_unit": 13.98}, "without_it_on_the_same_k_points": {"sizes_of_spin_moments_μB": {"Eu": 6.86}, "net_spin_moment_μB_per_formula_unit": 13.99}, "list_of_orders": [{"order": "parallel spins", "energy_meV_per_magnetic_atom": 0}, {"order": "spins opposed in none of the Eu1–Eu2 pairs at 4.05 Å, all at 4.11 Å and none of the Eu1–Eu1 pairs at 4.73 Å", "energy_meV_per_magnetic_atom": 6.5}, {"order": "spins opposed in all of the Eu1–Eu2 pairs at 4.05 Å, none at 4.11 Å and none of the Eu1–Eu1 pairs at 4.73 Å", "energy_meV_per_magnetic_atom": 8.5}]}, "ground_state": {"method": "r²SCAN+rVV10", "program": "dft", "energy_above_hull_meV_per_atom": 45}, "notes_on_the_results": {"notes": ["By their coarse meshes of k-points, the list's energies can be several meV off.", "This is the lowest state found from nine collinear starts. The list's distances and energies, per Eu, are from rougher runs with fewer k-points, on the structure relaxed from parallel spins. With the full k-points, and relaxed only where that promised a gain, the best other state of short period (spins opposed in none of the Eu1–Eu2 pairs at 4.05 Å, none at 4.11 Å and 2/3 of Eu1–Eu1 at 4.73 Å) lies 8.3 meV per Eu higher. An order that turns over less often, as with two layers up and two down, or unevenly, as with one spin in four, lies closer to parallel spins, at +7.2 meV per Eu with the full k-points, but isn't counted as the best other state. The list leaves out further states, from +8.6 up.", "r²SCAN puts europium's filled 4f states too high, which often closes a gap, and then makes its magnetic order and spin polarisation unreliable. In that functional the crystal's electrons nearly fill whole bands, so the real one may well be a semiconductor.", "Spin–orbit coupling takes the ground state's density of states at the Fermi level from 0.14 to 0.20 per eV per atom.", "r²SCAN+rVV10 can choose the wrong magnetic order in a metal."]}}